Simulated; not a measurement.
{"material": "amorphous Co₈₆Zr₁₄", "nominal_atomic_percent": {"Co": 86.0, "Zr": 14.0}, "how_its_cells_were_made": "The learned potential PET-OMat-S 1.0 cooled 4 melts of about 100 atoms (starting temperature 1500 to 1900 K) at 12 to 15 K/ps, with its pressure corrected to DFT's, to 45% of their starting temperature, and then to 300 K in a few ps. VASP, in r²SCAN at one k-point, with collinear spin from a ferromagnetic start, then relaxed each glass's atoms and volume at 0 K. So fast a quench leaves more disorder than a real glass has, and the composition may really crystallise or unmix.", "cell": "Number 4 of 4. One cell's values scatter about the glass's.", "atoms_in_the_cell": {"Co": 86, "Zr": 14}, "structure": {"method": "A learned potential's quench, relaxed in r²SCAN by VASP.", "cubic_cell_side_angstrom": 10.75, "positions_angstrom": {"Co": [[7.9, 5.24, 4.7], [1.69, 10.33, 0.04], [3.76, 2.38, 8.78], [2.25, 1.8, 0.06], [5.47, 9.73, 8.31], [9.0, 6.42, 8.52], [5.91, 4.85, 6.17], [0.64, 1.06, 2.07], [1.84, 1.69, 4.38], [7.75, 0.21, 0.67], [1.82, 1.05, 8.54], [3.21, 6.44, 0.54], [8.98, 2.6, 7.88], [0.87, 9.39, 2.11], [4.47, 2.78, 0.19], [10.58, 4.61, 7.89], [3.71, 0.02, 9.72], [6.21, 3.78, 3.9], [7.26, 0.79, 7.81], [9.99, 1.55, 4.33], [8.63, 3.28, 3.29], [7.96, 7.4, 2.75], [7.41, 1.04, 3.6], [2.7, 2.32, 6.48], [0.76, 3.46, 3.59], [8.22, 6.26, 0.24], [4.42, 4.94, 9.68], [5.5, 7.83, 1.85], [8.22, 10.19, 9.33], [4.23, 0.5, 1.16], [1.36, 7.12, 2.07], [1.23, 0.31, 6.44], [0.09, 9.01, 6.25], [7.13, 8.01, 9.07], [0.08, 9.92, 8.86], [4.99, 2.58, 6.18], [6.02, 0.31, 5.9], [7.46, 6.79, 6.72], [3.65, 6.2, 5.57], [7.91, 2.1, 10.06], [2.8, 2.58, 2.18], [4.64, 8.99, 5.89], [4.7, 4.8, 1.65], [2.43, 6.2, 9.05], [9.21, 1.69, 1.65], [10.06, 10.13, 0.39], [6.87, 8.97, 6.62], [8.89, 3.86, 0.88], [9.7, 0.47, 7.32], [9.95, 7.82, 1.35], [2.51, 4.1, 0.02], [1.25, 8.09, 10.52], [8.45, 8.12, 4.96], [6.58, 9.52, 4.23], [8.27, 4.66, 7.02], [8.54, 10.44, 5.54], [2.59, 0.04, 2.79], [8.99, 8.69, 7.52], [7.69, 8.55, 0.7], [5.77, 6.7, 10.63], [3.19, 10.65, 5.26], [9.49, 8.19, 9.89], [5.85, 0.91, 9.85], [0.42, 3.32, 1.32], [5.7, 9.42, 10.63], [10.53, 8.02, 3.81], [0.36, 7.45, 8.35], [6.79, 5.67, 8.74], [3.59, 6.71, 2.92], [8.65, 4.3, 9.41], [4.13, 0.59, 7.3], [7.06, 5.24, 2.2], [0.31, 2.42, 6.86], [1.39, 5.79, 4.2], [1.89, 6.65, 6.85], [3.7, 4.45, 7.28], [10.05, 3.91, 5.34], [6.58, 4.41, 10.73], [2.04, 4.92, 2.09], [6.13, 10.24, 2.08], [3.12, 8.74, 1.47], [1.82, 3.67, 8.56], [1.56, 4.4, 6.1], [0.59, 10.34, 4.29], [3.83, 8.27, 9.96], [4.38, 9.3, 3.35]], "Zr": [[3.63, 4.15, 4.24], [4.83, 7.03, 7.72], [10.16, 6.45, 5.97], [6.17, 3.21, 8.38], [9.86, 5.56, 2.8], [9.02, 9.98, 2.85], [2.26, 8.27, 4.61], [5.8, 6.89, 4.39], [10.5, 1.86, 9.9], [6.54, 2.46, 1.6], [7.69, 2.45, 5.65], [2.47, 9.13, 7.91], [4.77, 1.3, 3.83], [0.21, 5.57, 10.48]]}}, "density": {"method": "The volume that VASP's r²SCAN gave after the learned potential's quench.", "known_error": "Against 31 measured amorphous metals it was 3% high on average, and its root-mean-square error in a change was 9%.", "g_per_cm3": 8.48}}